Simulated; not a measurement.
{"formula": "SrLa2YS4", "space_group": "P2/m", "property": "plasma frequency and Fermi velocity", "method": {"name": "r²SCAN", "program": "The DFT code and BoltzTraP2 26.3.1", "known_error": "In our tests on 28 metals, its plasma frequencies missed the measured ones by 13% in the median and were mostly too high, most of all in the magnets Fe and FeSn, at 1.7 and 2.6 times the measured."}, "notes": ["BoltzTraP2 interpolated the bands from 5832 irreducible k-points. The sums over the Fermi surface are at 300 K, without spin–orbit coupling. The plasma frequency is Drude's, unscreened. All electrons are taken to have one mean free path λ, which isn't calculated. Correlations that make electrons heavier are left out."], "structure": {"cell": {"a": 7.127, "b": 4.093, "c": 7.158, "beta": 109.08}, "sites": [["Sr", "1a", 0, 0, 0], ["La", "1f", 0, 0.5, 0.5], ["La", "1g", 0.5, 0, 0.5], ["Y", "1e", 0.5, 0.5, 0], ["S", "2m", 0.2645, 0, 0.7649], ["S", "2n", 0.2582, 0.5, 0.2426]], "relaxed_in": "r²SCAN", "starting_structure": "a calculated one from the Alexandria database"}, "values": {"plasma_frequency_eV": 4.25, "rms_fermi_velocity_1e5_m_per_s": 6.29, "resistivity_times_mean_free_path_1e-16_ohm_m2": 18.0, "lowest_plasma_frequency_eV": 4.05, "highest_plasma_frequency_eV": 4.44, "resistivity_times_mean_free_path_along_best_axis_1e-16_ohm_m2": 17.0, "resistivity_times_mean_free_path_along_worst_axis_1e-16_ohm_m2": 19.3}, "ground_state": {"method": "r²SCAN", "program": "dft", "energy_above_hull_meV_per_atom": 48, "magnetic_order": "none"}, "notes_on_the_results": {"notes": ["The plasma frequency is 4.44 eV along b, 4.24 at 3° from the normal to the bc plane and 4.05 at 3° from c, with a root mean square of 4.25. On their own k-mesh, these sums have 0.43 states per eV and atom at the Fermi level.", "The resistivity times λ is 17.0 × 10⁻¹⁶ Ω m² along b, 17.9 at 4° from the normal to the bc plane and 19.3 at 4° from c, with a harmonic mean of 18.0."]}, "run_times": {"this_property": ["r²SCAN single point with band energies, 11 runs (8 atoms, 240 k-points): from 9 s (bands at 113 k-points) to 30 s (bands at 1,944 k-points) on 16 vCPUs (AMD EPYC), summing to 3.5 min.", "BoltzTraP2, band interpolation and Boltzmann transport, 4 runs (8 atoms, 4 bands): from 4 s (113 irreducible k-points) to 23 s (2,124 irreducible k-points) on 4 vCPUs (AMD EPYC), summing to 38 s.", "BoltzTraP2, band interpolation and Boltzmann transport (8 atoms, 4 bands, 5,832 irreducible k-points): 73 s on 32 vCPUs (AMD EPYC).", "Together these used 97 vCPU-minutes."]}}